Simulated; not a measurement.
{"formula": "SbAsP2", "space_group": "Cm", "property": "piezoelectric response", "method": {"name": "r²SCAN+rVV10, from the Berry phases and stresses of strained cells, the Born charges and the vibrations at Γ, at 0 K, with the response to a field in r²SCAN", "program": "dft", "known_error": "In our tests of r²SCAN on three crystals like wurtzite, d₃₃ was 2 to 20% from the measured one, and a soft crystal's coefficients, or those whose electrons' and atoms' parts largely cancel, can be much further off."}, "notes": ["The coefficients are the independent ones of one domain, in Voigt's notation, with x along a and y in the plane of a and b. e is for a held strain, and d for a free crystal. Both change sign in the inverted crystal.", "The values leave out spin–orbit coupling."], "caution": "Some of these results are doubtful; see the notes after them.", "values": {"largest_longitudinal_e_C_per_m2": 0.67, "largest_longitudinal_d_pC_per_N": 31.9, "largest_shear_d_pC_per_N": 58.6, "size_of_hydrostatic_d_pC_per_N": 14.8, "largest_longitudinal_g_mV_m_per_N": 156, "largest_thickness_coupling_k2_percent": 6.7, "largest_shear_thickness_coupling_k2_percent": 12.3, "largest_clamped_film_e31f_C_per_m2": 0.68, "largest_harvesting_figure_GPa": 2.6, "e_C_per_m2": {"e11": 0.29, "e12": -0.2, "e13": 0.01, "e15": 0.3, "e24": -0.21, "e26": 0.05, "e31": 0.23, "e32": -0.27, "e33": -0.65, "e35": 0.18}, "d_pC_per_N": {"d11": 8.8, "d12": -1.0, "d13": -3.3, "d15": 33.4, "d24": -3.8, "d26": 1.3, "d31": 9.9, "d32": 5.8, "d33": -29.8, "d35": 30.9}, "elastic_constants_GPa": {"C11": 47.1, "C12": 15.7, "C13": 8.2, "C22": 132, "C23": 37.3, "C33": 34.7, "C44": 51.5, "C55": 9.9, "C66": 16.5, "C15": -2.6, "C25": -2.5, "C35": 2.9, "C46": -8.5}}, "structure": {"cell": {"a": 11.224, "b": 3.666, "c": 4.533, "beta": 91.51}, "sites": [["Sb", "2a", 0, 0, 0], ["As", "2a", 0.2317, 0, 0.1912], ["P", "2a", 0.5307, 0, 0.6198], ["P", "2a", 0.7229, 0, 0.5332]], "relaxed_in": "r²SCAN+rVV10", "starting_structure": "a calculated one from the Alexandria database"}, "ground_state": {"method": "r²SCAN+rVV10", "program": "dft", "energy_above_hull_meV_per_atom": 69, "magnetic_order": "none"}, "notes_on_the_results": {"notes": ["Those differ slightly, which adds to the error of any difference between the runs, and can by itself fail a check.", "The longitudinal e is largest in size along (x, y, z) = (−0.10, 0.00, 0.99), at −0.67 C/m². Of that, −0.23 comes from the electrons with the atoms held, and −0.44 from the atoms' shifts.", "A plate's most nearly longitudinal thickness vibration has a coupling k² of up to 6.7%, with the plate's normal along (x, y, z) = (−0.18, 0.00, 0.98). Along it, the static permittivity with the cell held is 20.6, and the stiffness against stretching is 32 GPa. A shear thickness vibration's k² is up to 12.3%, with the normal along (x, y, z) = (0.42, 0.00, 0.91). Its motion is along (x, y, z) = (0.94, 0.00, −0.35), with an e of 0.52 C/m² in size and a stiffness at zero field of 10.9 GPa. The static permittivity along that normal is 19.8.", "In a film that its substrate holds in the plane, the transverse coefficient e₃₁,f, which is the charge on its faces for a stretch in the plane, is up to 0.68 C/m² in size, with the film's normal along (x, y, z) = (0.68, 0.27, 0.68). With that normal, e₃₁,f is −0.68 C/m² for a stretch along (x, y, z) = (−0.57, −0.40, 0.72), against −0.16 for one across that. Of the −0.68, −0.50 comes from the electrons with the atoms held, and −0.18 from the atoms' shifts, to which the vibration at 125 cm⁻¹ (40% Sb, 40% As and 20% P, by kinetic energy) gives −0.30. The harvesting figure e₃₁,f²/ε is up to 2.6 GPa, with the normal along (x, y, z) = (0.74, 0.20, 0.64), where the film's relative permittivity is 20.3.", "In size, the largest longitudinal d is 31.9 pC/N, along (x, y, z) = (−0.15, 0.00, 0.99). The largest voltage coefficient g of a plate with electrodes on its faces, which is d over the free crystal's permittivity, both along its normal, is 156 mV m/N, along (x, y, z) = (−0.17, 0.00, 0.99). The largest shear coefficient of any cut is 58.6 pC/N in size, with the field along (x, y, z) = (0.41, 0.00, 0.91), and the shear in a plane that contains the field. The hydrostatic coefficient, which is the polarisation that an equal pressure on all sides gives, is 14.8 pC/N in size.", "A run warned that its k-mesh is coarse for the Berry phase, since the states at two neighbouring points overlap by only 0.73. So e and the figures that follow from it may be off, by an amount that we haven't tested.", "The remaining notes are on the crystal's structure and ground state.", "In r²SCAN+rVV10, a gap as narrow as this crystal's is often half the real one, or less."]}, "run_times": {"this_property": ["r²SCAN+rVV10 finite-difference Γ-point phonons with their ground state (4 atoms, 400 k-points): 43 s on 16 vCPUs (Intel Xeon).", "r²SCAN DFPT permittivity and Born charges with their ground state (4 atoms, 400 k-points, 3,840-point k-mesh for the density and further k-points of its own for the field's response): 2.8 min on 16 vCPUs (Intel Xeon).", "r²SCAN+rVV10 single point with Berry-phase polarisation, 8 runs (4 atoms, 1,690 k-points): 13 to 36 s each on 16 vCPUs, summing to 2.8 min.", "r²SCAN+rVV10 single point with Berry-phase polarisation (4 atoms, 1,690 k-points): 16 s on 16 vCPUs (AMD EPYC).", "Together these used 1.7 vCPU-hours."]}}